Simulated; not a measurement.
{"formula": "VNi4Cu3", "space_group": "I4/mmm", "property": "electric field gradients and quadrupole couplings", "method": {"name": "r²SCAN", "program": "our DFT code", "known_error": "In our tests on 74 crystals, 83 quadrupole couplings of various elements lay typically 10% from the measured ones, and within 25% four times in five, though small ones can be far off."}, "notes": ["The gradients are for atoms at rest. Vzz is the tensor's principal value of largest size. A coupling is the size of eQVzz/h, for the isotope's tabulated quadrupole moment Q (Stone, IAEA, INDC(NDS)-0833, 2021). A site's number counts its element's sites in the structure's order.", "The gradient at Ni is less sure than the known error says. In our repeats of gradients over 0.3 × 10²¹ V/m² that passed our other checks, our DFT code's and VASP's sizes differed by over a quarter at 17 of 48 sites of Ni and 12 of 44 of Ir, against 4% of all others."], "caution": "Some of these results are doubtful; see the notes after them.", "structure": {"cell": {"a": 3.601, "c": 13.634}, "sites": [["V", "2a", 0, 0, 0], ["Ni", "8g", 0, 0.5, 0.1218], ["Cu", "2b", 0, 0, 0.5], ["Cu", "4e", 0, 0, 0.2523]], "relaxed_in": "r²SCAN", "starting_structure": "a calculated one from the Alexandria database"}, "values": {"sites": {"V": {"Vzz_1e21_V_per_m2": -0.92, "asymmetry": 0.0, "isotope": "51V", "quadrupole_coupling_size_MHz": 1.15, "highest_NQR_line_MHz": 0.247}, "Ni": {"Vzz_1e21_V_per_m2": -2.52, "asymmetry": 0.35, "isotope": "61Ni", "quadrupole_coupling_size_MHz": 9.88, "highest_NQR_line_MHz": 5.04}, "Cu1": {"Vzz_1e21_V_per_m2": -2.98, "asymmetry": 0.0, "Vzz_axis": "along c", "isotope": "63Cu", "quadrupole_coupling_size_MHz": 15.8, "highest_NQR_line_MHz": 7.92}, "Cu2": {"Vzz_1e21_V_per_m2": -0.53, "asymmetry": 0.0, "Vzz_axis": "along c", "isotope": "63Cu", "quadrupole_coupling_size_MHz": 2.81, "highest_NQR_line_MHz": 1.4}}}, "ground_state": {"method": "r²SCAN", "program": "our DFT code", "energy_above_hull_meV_per_atom": 75, "magnetic_order": "none"}, "notes_on_the_results": {"notes": ["By Löwdin's projections, Cu1's d orbitals hold 9.67 electrons, and dxy + dx²−y² − (dxz + dyz)/2 − dz² is −0.05, with z along the axis of Vzz; Cu2's d orbitals hold 9.77 electrons, and dxy + dx²−y² − (dxz + dyz)/2 − dz² is +0.01, with z along the axis of Vzz. These counts move charge from anions to cations, so they compare only between sites with like neighbours, and to about 0.03 electron. A positive imbalance makes Vzz more positive, but uneven p orbitals, which aren't counted, often outweigh it.", "At V and Ni, a coarser mesh of k-points may change the gradient by up to a quarter, or by 0.04 × 10²¹ V/m² where it is small."]}, "run_times": {"this_property": ["Our DFT code, r²SCAN single point with electric field gradients (8 atoms, 4,608 k-points): 25 s on 16 vCPUs (AMD EPYC).", "Our DFT code, r²SCAN single point with electric field gradients (8 atoms, 2,352 k-points): 55 s on 4 vCPUs (AMD EPYC).", "Our DFT code, r²SCAN single point (8 atoms, 1,125 k-points): 34 s on 4 vCPUs (AMD EPYC).", "Together these used 13 vCPU-minutes."]}}